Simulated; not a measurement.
{"formula": "Y6Mg9Co2", "space_group": "Pnnm", "property": "relaxed structure and formation energy", "method": {"name": "r²SCAN", "program": "dft", "known_error": "On magnetic metals in our tests, it missed measured formation enthalpies by 0.08 eV per atom and volumes by 2% on average. Its competing phases and elements may have used any of our builds. Put on one zero, their energies agreed within 0.13 meV per atom in nine of ten, but about one magnetic run in fifty ended in another state."}, "notes": ["A learned potential took the relaxation's first steps, and DFT finished it. No distortion of lower symmetry was looked for, except any that an order of spins or orbitals brings, so the crystal may be unstable against one.", "The hull is built from a list of measured and predicted phases of these elements, in the same method. Most of those were relaxed by a learned potential and then loosely by DFT, which in a few left the potential's cell as it was.", "In our tests the cohesive energies of 22 transition metals missed by 0.4 eV per atom on average, and a compound carries its elements' errors in proportion.", "The states at the Fermi level are averaged over about 0.1 eV.", "A label such as Y1 counts that element's sites, in the structure's order.", "The formation energy is relative to hcp Y (ferromagnetic in r²SCAN, unlike the real metal; the moments lower that metal by about 40 meV per Y atom), hcp Mg and ferromagnetic fcc Co (lower in r²SCAN than its usual form).", "Our list of phases has no other structure of this formula, so none was compared.", "r²SCAN puts the magnetic metals Cr, Fe and Co too low in energy beside many of their compounds, so one that has been made can seem unstable, most of all where that element is among its competing phases. In our tests, the formation energies of CoSb, Co₂P, Zr₂Co, HfCo₂, FeGe, FeSi and Cr₃Si lay about 0.1 to 0.2 eV per atom above measured ones, but those of Pt's alloys with Cr or Fe (CrPt₃, FePt, FePt₃ and Fe₃Pt) lay about as far below.", "r²SCAN can give a metal moments that are too large, or that the real one lacks, and can choose the wrong order."], "values": {"formation_energy_eV_per_atom": -0.106, "energy_above_hull_meV_per_atom": 8, "cohesive_energy_eV_per_atom": 3.02, "band_gap_eV": 0.0, "states_at_fermi_level_per_eV_per_atom": 0.73, "unenhanced_sommerfeld_coefficient_mJ_per_K2_per_mol_of_atoms": 1.72, "density_g_per_cm3": 3.45, "volume_Å3_per_atom": 24.66, "magnetic_order": "antiferromagnetic", "kind_of_order_is_decided_in_this_method": true, "net_moment_μB_per_formula_unit": 0.0, "dimensions_of_bonding": 3, "is_polar": false, "nearest_neighbours_Å": {"Co–Co": 2.21, "Mg–Co": 2.69, "Y–Co": 2.82, "Mg–Mg": 2.93, "Y–Mg": 3.25}, "neighbours": {"Y1": "2 Co at 2.86 Å (46° apart), 9 Mg at 3.43 to 3.59 Å and 5 Y at 3.51 to 3.92 Å", "Y2": "2 Co at 2.82 Å (46° apart), 9 Mg at 3.43 to 3.58 Å and 4 Y (1 at 3.51, 2 at 3.66 and 1 at 3.71 Å)", "Y3": "10 Mg at 3.25 to 3.83 Å, 2 Co at 3.26 Å and 5 Y (2 at 3.66, 2 at 3.71 and 1 at 3.92 Å)", "Mg1 and Mg4": "6 Mg at 2.93 to 3.16 Å and 6 Y at 3.43 to 3.71 Å [icosahedron]", "Mg2": "5 Mg (2 at 2.99, 2 at 3.03 and 1 at 3.06 Å) and 7 Y at 3.43 to 3.83 Å [icosahedron]", "Mg3": "2 Co at 2.69 Å (90° apart), 4 Mg (1 at 3.01, 1 at 3.06 and 2 at 3.16 Å) and 6 Y at 3.25 to 3.50 Å", "Co": "1 Co at 2.21 Å, 2 Mg at 2.69 Å and 6 Y (2 at 2.82, 2 at 2.86 and 2 at 3.26 Å)"}, "lowest_mixture_of_other_formulas": [{"formula": "YMg2", "space_group": "P6_3/mmc", "share_of_atoms": 0.662, "formation_energy_eV_per_atom": -0.108, "structure_is_from": "the Materials Project"}, {"formula": "YMg", "space_group": "Pm-3m", "share_of_atoms": 0.176, "formation_energy_eV_per_atom": -0.112, "structure_is_from": "the Materials Project"}, {"formula": "Y3Co8", "space_group": "Im-3m", "share_of_atoms": 0.162, "formation_energy_eV_per_atom": -0.14, "structure_is_by_analogy": true}], "energy_above_that_mixture_meV_per_atom": 8}, "structure": {"cell": {"a": 8.742, "b": 15.961, "c": 6.01}, "sites": [["Y", "4g", 0.0755, 0.3401, 0], ["Y", "4g", 0.2927, 0.5253, 0], ["Y", "4g", 0.3294, 0.1377, 0], ["Mg", "2a", 0, 0, 0], ["Mg", "4g", 0.2937, 0.7401, 0], ["Mg", "4g", 0.3204, 0.9315, 0], ["Mg", "8h", 0.0544, 0.8385, 0.2558], ["Co", "4f", 0, 0.5, 0.1843]], "relaxed_in": "r²SCAN", "before_relaxation": {"source": "a calculated one from the Open Quantum Materials Database", "space_group": "Pnnm", "cell": {"a": 8.752, "b": 15.887, "c": 5.971}, "sites": [["Y", "4g", 0.0766, 0.3416, 0], ["Y", "4g", 0.2891, 0.5248, 0], ["Y", "4g", 0.3338, 0.1354, 0], ["Mg", "2a", 0, 0, 0], ["Mg", "4g", 0.2896, 0.7384, 0], ["Mg", "4g", 0.3181, 0.9304, 0], ["Mg", "8h", 0.0528, 0.8382, 0.2561], ["Co", "4f", 0, 0.5, 0.1978]]}}, "run_times": {"relaxation_and_ground_state": ["The learned potential PET-OMat, first guess at the structure, which DFT may not use (34 atoms): 10 s on 4 vCPUs (AMD EPYC).", "r²SCAN single point (34 atoms, 12 k-points, spin-polarised): 1.8 min on 4 vCPUs (Intel Xeon).", "r²SCAN single point, 20 runs: from 16 s (34 atoms, 40 k-points, light settings) to 5.0 min (68 atoms, 72 k-points, spin-polarised) on 16 vCPUs (Intel Xeon), summing to 36 min.", "r²SCAN relaxation (34 atoms, 60 k-points, spin-polarised, 5 steps): 2.0 min on 16 vCPUs (Intel Xeon).", "r²SCAN single point with band energies (68 atoms, 72 k-points, bands at 66 k-points, spin-polarised): 18 min on 16 vCPUs (Intel Xeon).", "Together these used 15 vCPU-hours."]}}